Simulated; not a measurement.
{"formula": "ScPt5Sb", "space_group": "P4/mmm", "property": "Mössbauer parameters", "of": {"nucleus": "121Sb"}, "method": {"name": "r²SCAN", "program": "dft", "known_error": "In our tests its isomer shifts missed 16 measured ones by 0.5 mm/s on average, and its quadrupole couplings missed 83 measured ones of various elements, three of them Sb's, by 10% in the median."}, "notes": ["The parameters are for atoms at rest. Velocities are for the γ ray of 37.13 keV. The coupling is eQVzz, for the ground level's tabulated quadrupole moment Q of −543 mb (Stone, IAEA, INDC(NDS)-0833, 2021).", "The isomer shift is against InSb, from the density at the nucleus by a straight line that is fitted to the measured shifts of 16 sites. In our tests that line put InSb itself at +0.47 mm/s, and not at zero. How well it ranks similar crystals hasn't been tested.", "Spin–orbit coupling is left out, which can move the gradients at and beside Pt and Sb. In our tests it moved some heavy elements' by next to nothing, and Bi's in Bi₂Se₃ by over half."], "caution": "Some of these results are doubtful; see the notes after them.", "values": {"sites": {"Sb": {"isomer_shift_mm_per_s": 2.67, "quadrupole_coupling_mm_per_s": 0.17, "Vzz_1e21_V_per_m2": -0.4, "asymmetry": 0, "Vzz_axis": "along c"}}}, "structure": {"cell": {"a": 4.025, "c": 7.475}, "sites": [["Sc", "1a", 0, 0, 0], ["Pt", "1c", 0.5, 0.5, 0], ["Pt", "4i", 0, 0.5, 0.2618], ["Sb", "1d", 0.5, 0.5, 0.5]], "relaxed_in": "r²SCAN", "starting_structure": "a guess, made by putting other elements into another crystal's structure, and relaxing or resizing it with learned potentials"}, "ground_state": {"method": "r²SCAN", "program": "dft", "energy_above_hull_meV_per_atom": 0, "magnetic_order": "none"}, "notes_on_the_results": {"notes": ["At Sb, a coarser mesh of k-points changes the quadrupole coupling by 0.04 mm/s.", "By Löwdin's projections, Sb's valence shell holds 1.57 s and 3.40 p electrons, of which the p orbital along the axis of Vzz holds 1.12 electrons, and the two across it 1.14 each on average. These counts move charge from anions to cations, so they compare only between sites with like neighbours, and to about 0.03 electron. In our tests an imbalance of under 0.2 electron followed the gradient poorly. In a few test crystals an s electron was worth about −19 mm/s of shift, and a p electron +1."]}, "run_times": {"this_property": ["r²SCAN single point with electric field gradients (7 atoms, 3,200 k-points): 17 s on 16 vCPUs (AMD EPYC).", "r²SCAN single point with electric field gradients (7 atoms, 1,452 k-points): 29 s on 4 vCPUs (AMD EPYC).", "r²SCAN single point (7 atoms, 720 k-points): 26 s on 4 vCPUs (AMD EPYC).", "Together these used 8.2 vCPU-minutes."]}}